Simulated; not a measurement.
{"formula": "ScHfCoIr", "space_group": "F-43m", "property": "surface energy and work function", "of": {"face": "(1 0 0)", "termination": "half a plane of CoIr, with ScHf at 1.60 Å beneath it as cut"}, "method": {"name": "r²SCAN on a slab", "program": "dft", "known_error": "In our r²SCAN tests on four faces of Fe and Ni, work functions were 0.25 to 1.0 eV too low, and Fe's mean surface energy matched measurement; other magnets' are untested."}, "notes": ["The slab was started in the crystal's magnetic order, and no other was tried at the face.", "The surface stress is rough: in our test on one face of a metal, it went from 0.8 to 1.9 N/m with the mesh and the thickness.", "The moments are sizes, for each element's outermost atoms, however deep those lie. Each is within a sphere whose radius is about 0.4 of its atom's shortest bond, so a change in that bond at the face changes the value by that alone.", "The cut leaves half of one plane on each side, and a face that ends in a whole plane can have very different values.", "The cut breaks 19.4 Co–Ir (3.21 Å), 9.7 Hf–Co (2.78 Å), 9.7 Hf–Ir (2.78 Å), 9.7 Sc–Co (2.78 Å), 9.7 Sc–Hf (3.21 Å) and 9.7 Sc–Ir (2.78 Å) bonds per nm², for the two new faces together.", "The slab is bare and stoichiometric. A learned potential (PET-OMat) chose its cut and starting positions, from which r²SCAN relaxed it. A reconstruction may have been missed, and no other thickness was tried.", "The values leave out spin–orbit coupling.", "The remaining notes are on the crystal's structure and ground state.", "r²SCAN can give a metal moments that are too large, or that the real one lacks, and can choose the wrong order."], "caution": "Some of these results are doubtful; see the notes after them.", "structure": {"cell": {"a": 6.416}, "sites": [["Sc", "4a", 0, 0, 0], ["Hf", "4b", 0.5, 0.5, 0.5], ["Co", "4c", 0.25, 0.25, 0.25], ["Ir", "4d", 0.75, 0.75, 0.75]], "relaxed_in": "r²SCAN", "starting_structure": "a calculated one from the Alexandria database", "slab": {"atoms": 32, "thickness_A": 12.8, "surface_cell": {"a": 6.42, "b": 6.42, "gamma": 90.0}}}, "values": {"surface_energy_J_per_m2": 2.42, "work_function_eV": 4.11, "tensile_surface_stress_averaged_over_directions_N_per_m": 1.0, "outer_atoms_move_out_from_slab_middle_A": {"Co": -0.32, "Ir": -0.31}, "moment_within_spheres_of_topmost_atoms_μB": {"Co": 1.33}, "their_moment_within_spheres_in_the_crystal_μB": {"Co": 1.51}}, "ground_state": {"method": "r²SCAN", "program": "dft", "energy_above_hull_meV_per_atom": 0, "magnetic_order": "ferromagnetic"}, "notes_on_the_results": {"notes": ["Those differ slightly, which adds to the error of any difference between the runs, and can by itself fail a check.", "Another cut of this face gives 2.56 J/m², as the mean of its two sides."]}, "run_times": {"this_property": ["The learned potential PET-OMat, first guess at the structure, which DFT may not use (4 atoms): 14 s on 4 vCPUs (Intel Xeon).", "The learned potential PET-OMat, screening and relaxations of candidate slabs, 3 runs (at most 96 atoms): from 25 s (1 face) to 71 s (8 faces) on 16 vCPUs, summing to 2.0 min.", "r²SCAN relaxation in a fixed cell, 5 runs (spin-polarised, cell with vacuum): from 35 s (12 atoms, 64 k-points, 6 steps) to 4.6 min (24 atoms, 40 k-points, 6 steps) on 16 vCPUs (Intel Xeon), summing to 14 min.", "r²SCAN single point, 7 runs (spin-polarised): from 35 s (12 atoms, 144 k-points, cell with vacuum) to 4.0 min (32 atoms, 81 k-points, cell with vacuum) on 16 vCPUs (Intel Xeon), summing to 18 min.", "r²SCAN single point, 2 runs (4 atoms, spin-polarised): 2.4 min (2,592 k-points) and 2.9 min (3,024 k-points) on 4 vCPUs (Intel Xeon).", "r²SCAN single point (4 atoms, 3,132 k-points, spin-polarised): 19 min on 4 vCPUs (Intel Xeon).", "Together these used 11 vCPU-hours.", "These runs were for 5 cuts of its faces together."]}}